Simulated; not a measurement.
{"formula": "Sc3Ni2Cu", "space_group": "P4/mmm", "property": "orbital make-up of the electronic states", "method": {"name": "r²SCAN, with Löwdin's projections of the states", "program": "our DFT code", "known_error": "In our tests on 61 crystals, our DFT code and VASP agreed within 0.05 eV on a centre and 1 point on a share nine times in ten, but another choice of orbitals often changes a share by 10 to 60% of itself, and typically moves a centre by 0.1 eV, or by 0.3 for an early metal's d and 0.7 for a metal's p."}, "notes": ["Our DFT code projects the states on free atoms' orbitals, made orthogonal by Löwdin's method, and our own script averages over energy, so counts and shares are approximate.", "A shell's centre is the mean energy of the middle 80% of its filled states, over all its element's atoms, and its marks are the means around their 10% and 90% points. Its count includes its share of the bonds, so a formally empty shell has one too.", "Energies are from the Fermi level, and states are counted down to −12 eV, or −17 for Sc 3d. A shell may have gaps between its marks, so its centre is a mean and needn't be a level. Weight in a distant band can pull a mark far out, and the centre too.", "Densities of states are of both spins, and are converged to about 5%, except beside narrow peaks and in dips. Those at the Fermi level are averaged over about 0.1 eV, so beside a steep edge they take in its tail.", "The rest of the states lies in shells that aren't named, such as most elements' outer s, or in no orbital, as between the atoms. Most metals' empty p shells aren't projected on, so their neighbours' counts and shares take in part of that weight.", "The d shell of Sc is wide enough to take in part of the neighbours' states, so its weight in the filled states and at the Fermi level can be too high."], "values": {"filled_shells": {"Sc 3d": {"electrons_per_atom": 2.0, "centre_eV": -2.11, "lower_mark_eV": -3.9, "upper_mark_eV": -0.3}, "Ni 3d": {"electrons_per_atom": 8.9, "centre_eV": -2.13, "lower_mark_eV": -2.9, "upper_mark_eV": -1.3}, "Cu 3d": {"electrons_per_atom": 9.7, "centre_eV": -3.31, "lower_mark_eV": -3.8, "upper_mark_eV": -2.6}}, "states_at_the_fermi_level_per_eV_per_atom": 0.68, "mean_states_per_eV_per_atom_in_ranges_from_the_fermi_level": {"−1.5 to 0 eV": 0.6, "−0.3 to 0 eV": 0.63, "0 to 0.3 eV": 0.66, "0 to 1.5 eV": 0.91}, "shares_at_the_fermi_level_percent": {"Sc 3d": 47, "Ni 3d": 21, "Cu 3d": 3, "the rest": 29}, "states_at_the_fermi_level_per_eV_per_atom_of_its_element": {"Sc 3d": 0.64, "Ni 3d": 0.43, "Cu 3d": 0.12}}, "structure": {"cell": {"a": 3.168, "c": 9.579}, "sites": [["Sc", "1a", 0, 0, 0], ["Sc", "2g", 0, 0, 0.3254], ["Ni", "2h", 0.5, 0.5, 0.1625], ["Cu", "1d", 0.5, 0.5, 0.5]], "relaxed_in": "r²SCAN", "starting_structure": "a calculated one from the Alexandria database"}, "ground_state": {"method": "r²SCAN", "program": "our DFT code", "energy_above_hull_meV_per_atom": 0, "magnetic_order": "none"}, "notes_on_the_results": {"notes": ["Within 1.5 eV of the Fermi level the density of states, per eV and atom and averaged over about 0.1 eV, is highest (1.65) at +1.10 eV. It stays above half of that from +0.63 to +1.28 eV. Within 1.5 eV of the Fermi level it is lowest (0.27) at +1.40 eV."]}, "run_times": {"this_property": ["Our DFT code, r²SCAN single point with density of states (6 atoms, 484 k-points, 3,087-point k-mesh for the density of states): 31 s on 4 vCPUs (AMD EPYC)."]}}